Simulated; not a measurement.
{"formula": "CoAs2", "space_group": "Pnnm", "property": "phonon-limited electrical resistivity", "method": {"name": "An attempt at harmonic phonons and their coupling to the electrons by linear response in r²SCAN, without spin–orbit coupling", "program": "dft", "known_error": "In our tests, several metals that have been made had an imaginary phonon in PBEsol, and of the 48 that didn't, three had one in r²SCAN."}, "notes": ["The remaining notes are on the crystal's structure and ground state.", "A measured crystal that otherwise matches it is reported with a distortion to a lower symmetry, which the calculated one lacks.", "A real form can lie above another if it is made at high pressure or temperature. DFT can also misrank two forms, as r²SCAN puts rutile above anatase, and hcp Co above bcc.", "r²SCAN puts the magnetic metals Cr, Fe and Co too low in energy beside many of their compounds, so one that has been made can seem unstable, most of all where that element is among its competing phases."], "structure": {"cell": {"a": 5.068, "b": 5.857, "c": 3.103}, "sites": [["Co", "2a", 0, 0, 0], ["As", "4g", 0.1874, 0.3655, 0]], "relaxed_in": "r²SCAN", "starting_structure": "a calculated one from the Materials Project"}, "values": {"resistivity_300K_microohm_cm": null}, "ground_state": {"method": "r²SCAN", "program": "dft", "energy_above_hull_meV_per_atom": 20, "magnetic_order": "none"}, "notes_on_the_results": {"notes": ["No value is given. In r²SCAN it has an imaginary harmonic phonon, of 19.5i meV at q = (0.5, 0, 0.5) in the reciprocal axes of the cell that is given. The crystal may distort, or be held by its atoms' own motion, or the functional may be wrong. Over the two modes of that frequency, Co has 79% of the atoms' mean square displacement and As 21%. That displacement is 79% along c and 19% along a. Of the mean square motion between Co and its nearest neighbours (As), 11% is along the bonds and the rest across them.", "The remaining notes are on the crystal's structure and ground state.", "The crystal lies 20 meV per atom above another structure of this formula, a measured one (COD 9009908) in space group P2_1/c."]}, "run_times": {"this_property": ["r²SCAN single point, 2 runs (6 atoms): 7 s (108 k-points) and 17 s (924 k-points) on 4 vCPUs (AMD EPYC).", "r²SCAN relaxation (6 atoms, 420 k-points, 2 steps): 16 s on 4 vCPUs (AMD EPYC).", "r²SCAN DFPT electron–phonon coupling with its ground state, Boltzmann resistivity and Eliashberg equations, stopped early after an imaginary phonon (6 atoms, 432 k-points, 16-point q-mesh): 1.8 min on 60 vCPUs (Intel Xeon).", "Together these used 1.9 vCPU-hours."]}}